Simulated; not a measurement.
{"property": "core-level binding energies and their shifts (XPS)", "surface": "Ru(0001), with a full layer of H in fcc hollows", "species": "Ta(NMe2)5 (pentakis(dimethylamido)tantalum), after a reaction on the surface. It has become C10H31N5Ta (with H from the slab, with no bond to the surface). Within the slab 3 Ru–H bonds opened.", "series": ["Core levels of the products of the adsorption of compounds of Ta on Ru(0001), with a full layer of H in fcc hollows, changing the ligands", "Core levels of the products of the adsorption of Ta(NMe2)5 on Ru(0001), changing how the surface is ended"], "slab": "The slab was cut from the bulk crystal, with 4 atomic layers. The lowest 2 are held at the bulk's places. Here its cell has 64 Ru, 46 H, Ta, 10 C and 5 N in all, on 1.01 nm², which makes 0.99 of the added species per nm².", "definition": "A binding energy is the energy that takes one electron out of that atom's core shell, with the other electrons relaxed and the nuclei held, as in the main line of an X-ray photoelectron spectrum (XPS). It counts from the Fermi level. For a shift from a gas, the clean face's work function is added. A shift is this line less the other, so that a positive one is a higher binding energy. Its initial-state part is the change in the depth of the shell's Kohn–Sham level without a hole, and its final-state part is the rest, which is negative where the hole is better screened. Satellites, multiplets and vibrations are left out.", "method": "Plane-wave PAW DFT in VASP 6.6.1, in r²SCAN, RPBE and PBEsol, all on that one structure, with a cutoff of 450 eV, real-space projectors, Gaussian smearing of 0.15 eV, a shifted 3×3 mesh, and the Coulomb kernel cut off across the vacuum. The PAW files are Ru, H, Ta_pv, C and N_GW. Each energy is the difference of two self-consistent total energies, with and without the hole (ΔSCF). The hole is spherical and has no spin, and the rest of the core is frozen. The runs have no spin. The electron goes to the Fermi level. Our own classical correction, for a charge and its mirror image with the calculated dipole, takes out the repulsion of the hole's periodic images. Charges are Bader's, from critic2, and count the hole's own. They're only a rough guide to a shift, since a hole makes its atom's basin swell, and the border between two atoms of one element moves easily. So a species' gain of Bader electrons overstates what the hole draws from the slab, most of all where its atom is bonded to the surface. A bond here is a distance within about 0.4 Å of the sum of two covalent radii.", "scale": "The calculation gives only differences, so each functional is made to match one measured line of each element, which no shift depends on: Ta 4f7/2 at 21.6 eV from the Fermi level in tantalum (as given by the X-Ray Data Booklet); N 1s at 405.52 eV in NH3 gas (as given by Jana and Herbert, 2023); C 1s at 290.84 eV in CH4 gas (as given by Wang and Chong, 2025); Ru 3d5/2 at 280 eV from the Fermi level in ruthenium (as given by the X-Ray Data Booklet).", "known_errors": "Our lab check was on faces of metals, clean and with atoms or small molecules. r²SCAN missed 19 measured shifts of the substrate's own top atoms by 0.07 eV on average, or 20% of their mean size (RPBE by 0.06 eV and PBEsol by 0.06 eV), and by 0.1 at most, and had the right sign in 15 of the 15 of 0.2 eV or more. It missed 34 binding energies by 0.20 eV on average, or 0.05% (RPBE by 0.26 eV and PBEsol by 0.27 eV), and by 0.7 at most. In a change of those from one species or surface to another it missed by 0.29 eV, or 23% of the changes' mean size. That met our own marks. It had no case like this one, with such a species on this sort of substrate, so these values' errors may be larger. A transition metal's own line in a compound is less sure: r²SCAN missed 6 measured shifts of Ti, Cr, Fe and Co between gases by 0.45 eV on average, or 18% (HSE06 by 0.30 eV). The scale of Ta is set in a metallic crystal, and carries over to other materials less well. On such scales r²SCAN's binding energies of gases were off from measurements by -0.1 to +0.1 eV for Sn, -1.2 to -0.3 eV for Ti, -1.1 to -0.3 eV for Cr, +0.3 to +0.4 eV for Fe and +0.2 to +0.9 eV for Co (at most 0.3%), and no other element was tested. A distance between such a line and another element's has that error too, and shifts between like compounds should be surer. On the molecules by which we chose the PAW files, r²SCAN's shifts differed on average from those of all-electron PySCF, whose whole core relaxes, by 0.19 eV for Ta (6%; 3 molecules; 0.07 eV in the final-state part alone), 0.04 eV for N (1%; 8 molecules; 0.02 eV in the final-state part alone), 0.05 eV for C (1%; 10 molecules; 0.03 eV in the final-state part alone) and 0.34 eV for Ru (5%; 3 molecules; 0.07 eV in the final-state part alone). In tests on Al, Cu or Ru, a line moved by 0.02 eV on average and 0.07 at most with the holes twice as far apart, at the same coverage (6 holes, in PBEsol); by 0.01 eV on average and 0.02 at most with a finer k-mesh (6 holes, in PBEsol); by 0.04 eV on average and 0.14 at most with a cutoff of 600 eV and exact projectors (6 holes, in r²SCAN). At the top of a tall species the holes' distance moved one by 0.11 eV. No thicker slab of a metal was tested. No shift of a surface species from a free molecule was checked against measurements, and such a one also has the error of the face's vacuum level. The lines are for this coverage, and include the field of the species in the other cells. In three PBEsol tests outside metals, a quarter of the coverage moved a line by 0.14 to 0.37 eV, or 14 to 27% of the species' change to the vacuum level. A line also depends on its structure: bonds 0.02 Å shorter moved one molecule's Hf 4f by 0.22 eV.", "substrate": {"about": "Its own lines are of a hole in a supercell of 96 atoms of the bulk crystal, at the slab's calculated lattice. The scales' crystals have lattices of their own, so even a pure metal's line can differ a little from the one that sets its scale.", "binding_energy_eV": {"Ru 3d5/2": {"r²SCAN": 279.99, "RPBE": 280.0, "PBEsol": 279.99}}, "clean_face's_work_function_eV": {"r²SCAN": 5.0, "RPBE": 4.84, "PBEsol": 5.03}, "work_function_with_the_species_in_r²SCAN_eV": 2.06}, "lines": [{"line": "Ta 4f7/2", "atom": "Ta1", "which_is": "Ta in C10H31N5Ta (which has no bond to the surface), bonded to 5 N", "atoms_like_it_with_itself": 1, "bond_lengths_ang": {"N": [1.95, 1.95, 1.99, 2.02, 2.4]}, "height_over_the_clean_face's_outermost_heavy_atom_ang": 5.1, "doubt": "With a hole in every cell the work function is under 2 eV, so the species probably draws too many electrons. In one such test, putting the holes twice as far apart cut those by 30%, and the line by 0.11 eV. The hole draws much of an electron from the slab, although its species has no bond to the surface. That state may be weak in a spectrum, whose main line would then lie higher.", "binding_energy_eV": {"r²SCAN": 25.08, "RPBE": 24.81, "PBEsol": 24.68}, "shifts": [{"from": "free Ta(NMe2)5's Ta bonded to 5 N", "eV": {"r²SCAN": 0.71, "RPBE": 0.64, "PBEsol": 0.81}, "initial-state_part_in_r²SCAN_eV": 3.08, "final-state_part_in_r²SCAN_eV": -2.37}], "in_r²SCAN": {"bader_charge_without_and_with_the_hole_e": [2.5, 2.06], "species'_gain_of_bader_electrons_with_the_hole": 1.01, "correction_for_the_hole's_images_already_included_eV": 0.0}}, {"line": "N 1s", "atom": "N2", "which_is": "N in C10H31N5Ta (which has no bond to the surface), bonded to H, 2 C and Ta", "atoms_like_it_with_itself": 1, "bond_lengths_ang": {"H": [1.03], "C": [1.48, 1.48], "Ta": [2.4]}, "height_over_the_clean_face's_outermost_heavy_atom_ang": 3.7, "doubt": "With a hole in every cell the work function is under 2 eV, so the species probably draws too many electrons. In one such test, putting the holes twice as far apart cut those by 30%, and the line by 0.11 eV. The hole draws much of an electron from the slab, although its species has no bond to the surface. That state may be weak in a spectrum, whose main line would then lie higher.", "binding_energy_eV": {"r²SCAN": 400.79, "RPBE": 400.78, "PBEsol": 400.73}, "shifts": [{"from": "free Ta(NMe2)5's N bonded to 2 C and Ta (the mean of 5 such atoms, at 402.88 eV in r²SCAN, which lie from 402.74 to 403.32)", "eV": {"r²SCAN": 2.91, "RPBE": 2.79, "PBEsol": 2.71}, "initial-state_part_in_r²SCAN_eV": 3.9, "final-state_part_in_r²SCAN_eV": -0.99}], "in_r²SCAN": {"bader_charge_without_and_with_the_hole_e": [-1.2, -1.21], "species'_gain_of_bader_electrons_with_the_hole": 0.57, "correction_for_the_hole's_images_already_included_eV": -0.03}}, {"line": "C 1s", "atom": "C3", "which_is": "C in C10H31N5Ta (which has no bond to the surface), bonded to 3 H and N", "atoms_like_it_with_itself": 10, "bond_lengths_ang": {"H": [1.09, 1.1, 1.1], "N": [1.46]}, "height_over_the_clean_face's_outermost_heavy_atom_ang": 4.1, "doubt": "With a hole in every cell the work function is under 2 eV, so the species probably draws too many electrons. In one such test, putting the holes twice as far apart cut those by 30%, and the line by 0.11 eV. The hole draws much of an electron from the slab, although its species has no bond to the surface. That state may be weak in a spectrum, whose main line would then lie higher.", "binding_energy_eV": {"r²SCAN": 286.67, "RPBE": 286.58, "PBEsol": 286.52}, "shifts": [{"from": "free Ta(NMe2)5's C bonded to 3 H and N", "eV": {"r²SCAN": 1.01, "RPBE": 0.83, "PBEsol": 0.9}, "initial-state_part_in_r²SCAN_eV": 2.6, "final-state_part_in_r²SCAN_eV": -1.59}], "in_r²SCAN": {"bader_charge_without_and_with_the_hole_e": [0.32, -0.78], "species'_gain_of_bader_electrons_with_the_hole": 0.66, "range_of_the_like_atoms'_initial-state_shifts_from_this_one_eV": [-0.23, 0.67], "correction_for_the_hole's_images_already_included_eV": -0.02}}, {"line": "N 1s", "atom": "N4", "which_is": "N in C10H31N5Ta (which has no bond to the surface), bonded to 2 C and Ta", "atoms_like_it_with_itself": 1, "bond_lengths_ang": {"C": [1.44, 1.45], "Ta": [2.02]}, "height_over_the_clean_face's_outermost_heavy_atom_ang": 6.4, "doubt": "With a hole in every cell the work function is under 2 eV, so the species probably draws too many electrons. In one such test, putting the holes twice as far apart cut those by 30%, and the line by 0.11 eV. The hole draws much of an electron from the slab, although its species has no bond to the surface. That state may be weak in a spectrum, whose main line would then lie higher.", "binding_energy_eV": {"r²SCAN": 399.5, "RPBE": 399.36, "PBEsol": 399.53}, "shifts": [{"from": "free Ta(NMe2)5's N bonded to 2 C and Ta (the mean of 5 such atoms, at 402.88 eV in r²SCAN, which lie from 402.74 to 403.32)", "eV": {"r²SCAN": 1.62, "RPBE": 1.37, "PBEsol": 1.5}, "initial-state_part_in_r²SCAN_eV": 2.8, "final-state_part_in_r²SCAN_eV": -1.18}], "in_r²SCAN": {"bader_charge_without_and_with_the_hole_e": [-1.24, -1.18], "species'_gain_of_bader_electrons_with_the_hole": 0.82, "correction_for_the_hole's_images_already_included_eV": -0.03}}, {"line": "N 1s", "atom": "N5", "which_is": "N in C10H31N5Ta (which has no bond to the surface), bonded to 2 C and Ta", "atoms_like_it_with_itself": 3, "bond_lengths_ang": {"C": [1.45, 1.45], "Ta": [1.99]}, "height_over_the_clean_face's_outermost_heavy_atom_ang": 6.6, "doubt": "With a hole in every cell the work function is under 2 eV, so the species probably draws too many electrons. In one such test, putting the holes twice as far apart cut those by 30%, and the line by 0.11 eV. The hole draws much of an electron from the slab, although its species has no bond to the surface. That state may be weak in a spectrum, whose main line would then lie higher.", "binding_energy_eV": {"r²SCAN": 400.07, "RPBE": 399.89, "PBEsol": 400.06}, "shifts": [{"from": "free Ta(NMe2)5's N bonded to 2 C and Ta (the mean of 5 such atoms, at 402.88 eV in r²SCAN, which lie from 402.74 to 403.32)", "eV": {"r²SCAN": 2.19, "RPBE": 1.9, "PBEsol": 2.03}, "initial-state_part_in_r²SCAN_eV": 3.27, "final-state_part_in_r²SCAN_eV": -1.08}], "in_r²SCAN": {"bader_charge_without_and_with_the_hole_e": [-1.28, -1.19], "species'_gain_of_bader_electrons_with_the_hole": 0.84, "range_of_the_like_atoms'_initial-state_shifts_from_this_one_eV": [-0.1, 0.17], "correction_for_the_hole's_images_already_included_eV": -0.03}}, {"line": "Ru 3d5/2", "atom": "Ru6", "which_is": "surface Ru bonded to 2 H and 9 Ru", "atoms_like_it_with_itself": 3, "bond_lengths_ang": {"H": [1.88, 1.89], "Ru": "2.59 to 2.71"}, "height_over_the_clean_face's_outermost_heavy_atom_ang": 0.0, "binding_energy_eV": {"r²SCAN": 279.72, "RPBE": 279.73, "PBEsol": 279.72}, "shifts": [{"from": "the substrate's own line", "eV": {"r²SCAN": -0.28, "RPBE": -0.27, "PBEsol": -0.27}, "initial-state_part_in_r²SCAN_eV": -0.22, "final-state_part_in_r²SCAN_eV": -0.06}], "in_r²SCAN": {"bader_charge_without_and_with_the_hole_e": [0.1, -0.2], "correction_for_the_hole's_images_already_included_eV": 0.0}}], "agreement_of_the_functionals": {"shifts_whose_sign_they_agree_on": 6, "shifts_whose_sign_they_disagree_on": 0, "their_mean_span": "0.19 eV, or 13% of the shifts' mean size"}, "clean_face's_top_atoms'_binding_energies_in_r²SCAN_eV": ["Ru bonded to 3 H and 9 Ru, 0.0 Å deep: 279.77", "Ru bonded to 12 Ru, 2.1 Å deep: 280.10"], "structure": {"about": "In Å, with z along the outward normal. The atoms with lines are numbered, and the rest of the species and the slab's nearest atoms follow.", "cell_ang": [[10.788, 0.0, 0.0], [-5.394, 9.343, 0.0], [0.0, 0.0, 25.0]], "atoms": ["Ta1 0.00 0.00 0.00", "N2 1.16 1.50 -1.46", "C3 2.32 -1.66 -1.04", "N4 -1.03 -1.14 1.31", "N5 0.92 0.99 1.46", "Ru6 6.90 0.80 -5.15", "H 0.99 1.15 -2.42", "C 2.62 1.75 -1.38", "C 0.49 2.82 -1.38", "H 2.86 2.14 -0.39", "H 3.18 0.84 -1.58", "H 2.92 2.49 -2.13", "H 0.48 3.15 -0.34", "H -0.53 2.74 -1.75", "H 1.01 3.56 -1.99", "C 2.31 0.92 1.85", "C 0.11 1.61 2.49", "H 2.75 1.91 1.98", "H 2.91 0.39 1.11", "H 2.42 0.38 2.81", "H -0.95 1.60 2.21", "H 0.40 2.65 2.65", "H 0.20 1.07 3.44", "C -2.47 1.75 -0.40", "N -1.68 0.60 -0.79", "C -2.37 -0.24 -1.76", "H -1.93 2.39 0.30", "H -3.42 1.43 0.07", "H -2.73 2.35 -1.28", "H -3.32 -0.61 -1.36", "H -1.76 -1.08 -2.07", "H -2.59 0.34 -2.67", "N 0.89 -1.55 -0.79", "C 0.19 -2.78 -1.14", "H 2.87 -0.84 -0.58", "H 2.54 -1.67 -2.12", "H 2.69 -2.60 -0.61", "H 0.63 -3.62 -0.59", "H -0.87 -2.72 -0.90", "H 0.29 -2.99 -2.21", "C -2.45 -1.33 1.51", "C -0.28 -1.99 2.21", "H -3.02 -0.67 0.86", "H -2.75 -2.37 1.29", "H -2.74 -1.13 2.55", "H -0.51 -1.76 3.26", "H -0.52 -3.05 2.06", "H 0.79 -1.87 2.07", "H 6.91 2.35 -4.09", "H 5.56 0.02 -4.08", "H 1.50 2.35 -4.11", "H 0.13 0.01 -4.08", "H 1.49 -2.31 -4.11", "H 4.21 2.36 -4.09", "H 9.59 -2.29 -4.10", "H 9.56 2.34 -4.09", "H 5.55 4.70 -4.08", "H 5.53 -4.64 -4.09", "Ru 6.88 -0.75 -7.24", "Ru 8.23 1.59 -7.23", "Ru 5.54 1.58 -7.22", "H 2.83 0.03 -4.08", "H 4.19 -2.31 -4.09", "Ru 8.23 -1.51 -5.16", "Ru 9.57 0.80 -5.16", "Ru 5.56 -1.52 -5.12", "Ru 8.23 3.12 -5.12", "Ru 4.19 0.81 -5.12", "Ru 5.53 3.14 -5.12", "Ru 1.49 0.80 -5.12", "H 2.85 4.70 -4.07", "Ru 2.84 -1.53 -5.12"]}, "run_times": ["the ground state of a slab in VASP, in PBEsol and then RPBE and then r²SCAN (126 atoms): 1,851 s on 16 vCPUs (AMD EPYC).", "a core hole of a slab in VASP, in PBEsol and then RPBE and then r²SCAN, 6 runs (126 atoms): 1,846 to 4,040 s each on 16 vCPUs (AMD EPYC, Intel Xeon)."]}